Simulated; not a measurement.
{"formula": "BaAu", "space_group": "Cmcm", "property": "plasma frequency and Fermi velocity", "method": {"name": "r²SCAN", "program": "Our DFT code and BoltzTraP2 26.3.1", "known_error": "In our tests on 28 metals, its plasma frequencies missed the measured ones by 13% in the median and were mostly too high, most of all in the magnets Fe and FeSn, at 1.7 and 2.6 times the measured."}, "notes": ["BoltzTraP2 interpolated the bands from 268 irreducible k-points. The sums over the Fermi surface are at 300 K, without spin–orbit coupling. The plasma frequency is Drude's, unscreened. All electrons are taken to have one mean free path λ, which isn't calculated. Correlations that make electrons heavier are left out."], "structure": {"cell": {"a": 4.467, "b": 12.116, "c": 4.983}, "sites": [["Ba", "4c", 0, 0.1348, 0.25], ["Au", "4c", 0, 0.4204, 0.25]], "relaxed_in": "r²SCAN", "starting_structure": "a calculated one from the Alexandria database"}, "values": {"plasma_frequency_eV": 4.18, "rms_fermi_velocity_1e5_m_per_s": 5.52, "resistivity_times_mean_free_path_1e-16_ohm_m2": 16.2, "lowest_plasma_frequency_eV": 3.29, "highest_plasma_frequency_eV": 5.09, "resistivity_times_mean_free_path_along_best_axis_1e-16_ohm_m2": 11.3, "resistivity_times_mean_free_path_along_worst_axis_1e-16_ohm_m2": 26.7}, "ground_state": {"method": "r²SCAN", "program": "our DFT code", "energy_above_hull_meV_per_atom": 0, "magnetic_order": "none"}, "repeats": [{"of": "a sum over the Fermi surface", "report": ["Fermi surface at 300 K, on the structure that our DFT code relaxed, by BoltzTraP2 on VASP's bands in r²SCAN without spin–orbit coupling.", "The plasma frequency is 5.09 eV along c, 3.96 along a and 3.29 along b, with a root mean square of 4.18. The root-mean-square velocity is 5.52 × 10⁵ m/s. On its own k-mesh and at 300 K, this sum has 0.74 states per eV and atom at the Fermi level.", "With one mean free path for all electrons, the resistivity times that path is 11.3 × 10⁻¹⁶ Ω m² along c, 16.9 along a and 26.7 along b, with a harmonic mean of 16.2.", "Each run chooses its own uniform k-mesh, which here has 1,512 points, so part of any difference from another run may be the mesh's."], "run_times": {"this_calculation": ["BoltzTraP2, band interpolation and Boltzmann transport, 2 runs (4 atoms, 3 bands): 3 s (116 irreducible k-points) and 4 s (268 irreducible k-points) on 4 vCPUs (AMD EPYC)."]}}], "notes_on_the_results": {"notes": ["The plasma frequency is 5.09 eV along c, 3.96 along a and 3.29 along b, with a root mean square of 4.18. On their own k-mesh, these sums have 0.74 states per eV and atom at the Fermi level.", "The resistivity times λ is 11.3 × 10⁻¹⁶ Ω m² along c, 16.8 along a and 26.7 along b, with a harmonic mean of 16.2."]}, "run_times": {"this_property": ["Our DFT code, r²SCAN single point with band energies, 3 runs (4 atoms, 320 k-points): from 13 s (bands at 116 k-points) to 24 s (bands at 320 k-points) on 4 vCPUs (AMD EPYC), summing to 52 s.", "BoltzTraP2, band interpolation and Boltzmann transport, 2 runs (4 atoms, 3 bands): 4 s (116 irreducible k-points) and 5 s (268 irreducible k-points) on 4 vCPUs (AMD EPYC).", "Together these used 4.1 vCPU-minutes."]}}